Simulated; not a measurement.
{"formula": "C10H10O2", "space_group": "P-1", "property": "effective masses", "method": {"name": "r²SCAN+rVV10 without spin–orbit coupling or phonons, as the bare bands' conductivity masses, averaged over each edge's carriers at 300 K", "program": "The DFT code and BoltzTraP2 26.3.1"}, "notes": ["A carrier's mass is the harmonic mean over directions.", "The distance to the next band is the least at one k-point, among the states within 0.1 eV of the edge.", "Coordinates of k are in the reciprocal axes of the conventional cell.", "The remaining notes are on the crystal's structure and ground state.", "In a crystal of molecules, the gap in r²SCAN+rVV10 was typically 35 to 45% narrower than by G₀W₀ in our tests."], "structure": {"cell": {"a": 7.24, "b": 7.114, "c": 8.724, "alpha": 96.56, "beta": 96.43, "gamma": 116.12}, "sites": [["C", "2i", 0.0387, 0.247, 0.1933], ["C", "2i", 0.0502, 0.2584, 0.0407], ["C", "2i", 0.0772, 0.7586, 0.2369], ["C", "2i", 0.1133, 0.7622, 0.0809], ["C", "2i", 0.2101, 0.2722, 0.3102], ["C", "2i", 0.2325, 0.7759, 0.3568], ["C", "2i", 0.3067, 0.781, 0.051], ["C", "2i", 0.4215, 0.3189, 0.2717], ["C", "2i", 0.4225, 0.7969, 0.3233], ["C", "2i", 0.4603, 0.7995, 0.1697], ["H", "2i", 0.1044, 0.7841, 0.7623], ["H", "2i", 0.1132, 0.2521, 0.6225], ["H", "2i", 0.1958, 0.2857, 0.0025], ["H", "2i", 0.2012, 0.773, 0.4755], ["H", "2i", 0.3352, 0.7808, 0.9318], ["H", "2i", 0.4336, 0.17, 0.2578], ["H", "2i", 0.3909, 0.1857, 0.8549], ["H", "2i", 0.4521, 0.3865, 0.1661], ["H", "2i", 0.4578, 0.1909, 0.5836], ["H", "2i", 0.4588, 0.5708, 0.6294], ["O", "2i", 0.1083, 0.2616, 0.7352], ["O", "2i", 0.1835, 0.2522, 0.4465]], "relaxed_in": "r²SCAN+rVV10", "starting_structure": "a measured one from the Crystallography Open Database"}, "values": {"electron_mass_mₑ": 5.3, "electron_masses_by_direction_mₑ": {"at 18° from the normal to the ab plane": 2.8, "at 3° from the normal to the ac plane": 7.3, "at 12° from a": 14}, "electron_density_of_states_mass_mₑ": 5.1, "effective_density_of_conduction_states_at_300_K_per_cm3": 2.9e+20, "conduction_bottom_at": "zone-boundary point k = (0.5, −0.5, 0)", "distance_to_the_next_conduction_band_eV": 0.14, "hole_mass_mₑ": 13, "hole_masses_by_direction_mₑ": {"at 12° from c": 6.8, "at 24° from [110]": 16, "along [1−10]": 42}, "hole_density_of_states_mass_mₑ": 13, "effective_density_of_valence_states_at_300_K_per_cm3": 1.2e+21, "valence_top_at": "near k = (−0.55, 0.19, 0.05)", "distance_to_the_next_valence_band_eV": 0.01}, "ground_state": {"method": "r²SCAN+rVV10", "program": "dft", "energy_above_hull_meV_per_atom": 181, "magnetic_order": "none"}, "notes_on_the_results": {"notes": ["The remaining notes are on the crystal's structure and ground state.", "Its volume ends 8% smaller than in the measured structure from which it began. The calculation leaves out thermal and zero-point expansion."], "on_the_method": {"known_error": "We have no test on crystals of molecules or on bands as narrow as its electrons' and holes', whose masses depend strongly on the functional, and whose real carriers often hop as small polarons."}}, "run_times": {"this_property": ["r²SCAN+rVV10 single point with band energies, 6 runs (44 atoms, 36 k-points): from 7 s (bands at 20 k-points) to 21 s (bands at 320 k-points) on 16 vCPUs (AMD EPYC), summing to 87 s.", "BoltzTraP2, band interpolation and Boltzmann transport (44 atoms, 4 bands, 352 irreducible k-points): 7 s on 4 vCPUs (AMD EPYC).", "Together these used 24 vCPU-minutes."]}}